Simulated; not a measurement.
{"material": "amorphous SiO₂/largely crystalline HfO₂ with an oxide layer of 75% Zr and 25% Dy", "family": "dipole layers between amorphous silica and largely crystalline hafnia", "design": {"dopant": "Dy", "codopant": "Zr", "share": 75}, "added_cations_1e14_per_cm2": {"Dy": 1.81, "Zr": 5.44}, "method": "Learned potentials made this structure. NEP89 quenched the two films, and PET-MAD relaxed them, and then, with every mass set to 25 u, melted the middle of the stack at 5000 K, held it at 3200 K for 4.5 ps, cooled it to 1400 K in 9 ps and then to 100 K, and relaxed it. r²SCAN in our DFT code at 500 eV (PAW, Γ point, dipole correction) then relaxed it for up to 12 steps, towards 0.12 eV/Å. Atoms tagged 0 stayed where the potentials put them, and those tagged 2 moved as one body. The undoped stacks' and crystalline oxides' values were calculated beforehand in our DFT code, with the same PAW files. A threshold shift is the vacuum step of a blank, which is the same stack with a layer of HfO₂, less this stack's. The learned potential is poor for open 4f shells, so it melted Y in place of Dy, and only the DFT relaxation tells the two apart. There Dy is trivalent, with its 4f electrons held in the core, so their levels are left out of the gap.", "check_against_measurements": "This method missed its check: for six elements, differences between mean shifts were 0.32 V off, where 0.25 was allowed and predicting no change gives 0.44. That supports a large change's direction, and not its size. The other quantities are unchecked. Measured with Dy alone, in other stacks: about −0.25 V from a 1 nm cap, of which an unknown share reached the interface (Van Elshocht et al., Journal of Vacuum Science and Technology B 27, 209, 2009). No measured shift was compared for Zr.", "limits": "There is no silicon channel, gate metal or fixed charge, and the layer was put at the interface by hand. The potentials have no explicit long-range electrostatics. PET-MAD's energies favour large dipoles more than r²SCAN's do, so it probably exaggerates differences between layers. The slab's free faces can set its gap. The melt's height is fixed by an assumed volume for each oxide, which the added thickness mostly repeats.", "note": "This is one small glass. Its step scatters from glass to glass by 0.6 to 1.2 V, depending on the layer, so only the mean of many is a prediction. A state's shares are as our DFT code divides it among the atoms, and another division would give other shares.", "caution": "Some of these results are doubtful; see the notes after them.", "zero_of_the_shifts": "The blank only adds HfO₂ to HfO₂, which should shift nothing, yet its vacuum step lies 0.26 ± 0.05 V from that of the stack with no layer, for an unknown cause. So the zero of these shifts is unsure by about that much, and those from the blank were mostly more negative than the measured ones. This layer's mean shift is negative from the blank and positive from the stack with no layer, so the calculation doesn't show which way it moves a threshold.", "threshold_shift_of_all_cells_V": {"mean": -0.199, "standard_error": 0.063, "cells": 128, "mean_from_the_stack_with_no_layer": 0.065}, "r2SCAN": {"vacuum_step_hafnia_less_silica_eV": -1.49, "slab_gap_eV": 4.194, "highest_filled_state_shares": {"Si": 0.0, "O": 0.94, "Hf": 0.03, "Zr": 0.01, "Dy": 0.01}, "lowest_empty_state_shares": {"Si": 0.0, "O": 0.4, "Hf": 0.18, "Zr": 0.41, "Dy": 0.0}, "threshold_shift_V": 0.094, "largest_force_left_eV_per_angstrom": 0.352, "dopants": {"Dy": {"effective_coordination_number": 6.15, "oxygen_bond_angstrom": 2.296, "share_of_its_oxygens_on_Si": 0.08, "share_of_its_oxygens_on_Hf": 0.75}, "Zr": {"effective_coordination_number": 5.09, "oxygen_bond_angstrom": 2.062, "share_of_its_oxygens_on_Si": 0.33, "share_of_its_oxygens_on_Hf": 0.56}}, "Si_O_Si_bridges": 43, "oxygens_on_one_Si": 10, "O_O_bonds": 0}, "structure_from_the_learned_potentials": {"cell_angstrom": [10.5, 10.5, 29.0], "elements": "Si O O Si O O O O O O O O O O Si O O O O Si O Si O Si O O O Si O O Si O Si Si O O O O O Si O O Si Si Si Si Si O O O O O O Si Si O O O Si Si Si Si O O O O O O Si Si O O O O Hf O O Hf Hf O O Hf O O O O O Hf Hf O O Hf Hf O O Hf O O O O O Hf O O O Hf Hf Hf O O Hf O O O Hf O O O O O O O O Hf O Hf Hf Hf Hf O O O O O O O O Hf Hf Hf Hf O O O O O O O O Zr O O O Zr Zr Dy O O Zr Zr Zr O O O Dy O O", "tags": "10011111001101001000000010101101100110010001010000011001001111001111100122122122222111111222112121112121222112121222112211221121211122121222111111111111111111111111111", "positions_angstrom": [[5.731, 5.492, 9.879], [6.033, 1.217, 6.314], [3.886, 8.082, 8.63], [3.301, 5.024, 11.915], [0.977, 1.748, 11.8], [10.084, 6.882, 11.656], [10.203, 0.33, 9.913], [6.965, 4.604, 10.424], [4.447, 2.524, 8.04], [1.002, 2.716, 5.277], [3.085, 3.378, 12.214], [7.233, 2.093, 10.855], [8.086, 0.843, 7.999], [1.429, 7.669, 9.751], [3.244, 1.565, 8.57], [6.092, 9.52, 7.846], [1.933, 5.711, 11.461], [9.304, 9.105, 8.048], [6.905, 5.936, 6.042], [1.547, 9.244, 5.88], [5.449, 5.414, 8.293], [9.769, 4.477, 8.509], [0.288, 3.91, 7.409], [2.596, 6.413, 6.004], [4.411, 9.736, 14.022], [10.462, 9.365, 5.601], [7.819, 10.105, 10.278], [6.982, 0.121, 7.016], [3.678, 5.397, 13.476], [4.412, 5.094, 10.751], [2.14, 1.703, 5.892], [8.972, 3.706, 12.042], [5.891, 8.101, 11.298], [4.805, 9.402, 8.817], [7.857, 9.764, 5.948], [8.998, 3.351, 9.369], [1.948, 8.21, 14.018], [8.753, 5.523, 7.819], [1.642, 5.239, 5.406], [2.575, 1.962, 11.555], [5.622, 3.816, 6.141], [9.032, 7.354, 5.985], [8.516, 5.862, 6.255], [7.521, 0.65, 11.511], [4.952, 2.414, 6.49], [10.452, 0.498, 11.53], [9.152, 8.893, 6.413], [4.192, 6.049, 5.984], [2.104, 0.169, 5.34], [2.278, 7.878, 5.299], [9.487, 4.816, 5.394], [2.761, 2.085, 9.978], [0.673, 9.763, 12.273], [5.515, 5.344, 6.657], [2.284, 7.912, 8.381], [5.289, 9.366, 10.386], [2.138, 6.531, 7.559], [2.01, 1.713, 7.528], [8.884, 10.342, 9.052], [0.75, 9.276, 13.844], [0.731, 6.435, 10.606], [8.075, 3.47, 10.711], [3.814, 0.082, 8.408], [1.738, 9.137, 7.484], [0.146, 5.337, 9.578], [8.997, 0.757, 12.275], [6.147, 7.007, 10.135], [3.541, 0.781, 12.074], [4.759, 0.54, 13.16], [0.465, 4.179, 5.819], [3.65, 2.209, 5.542], [4.747, 7.62, 12.33], [7.234, 10.152, 23.657], [1.986, 3.141, 23.674], [7.527, 8.174, 19.667], [1.986, 10.146, 23.662], [4.429, 6.638, 23.723], [2.067, 8.34, 19.574], [5.858, 3.141, 22.183], [9.673, 3.145, 23.72], [7.233, 3.148, 23.65], [0.613, 10.146, 22.19], [9.675, 6.648, 23.714], [0.663, 8.354, 18.096], [0.961, 0.065, 14.844], [8.714, 1.486, 18.018], [6.151, 8.553, 18.269], [4.586, 3.194, 17.761], [7.301, 4.841, 19.451], [1.986, 6.648, 23.673], [4.43, 3.136, 23.718], [0.615, 3.148, 22.199], [2.365, 4.956, 19.528], [3.331, 6.729, 19.685], [9.999, 4.896, 21.905], [5.064, 10.27, 18.113], [2.022, 8.394, 21.711], [1.15, 10.175, 20.032], [5.972, 10.399, 19.992], [6.091, 3.137, 20.106], [7.27, 8.396, 21.705], [3.644, 3.504, 14.5], [9.997, 8.397, 21.899], [0.838, 6.646, 20.063], [2.025, 4.898, 21.717], [8.528, 8.396, 23.287], [3.278, 1.389, 23.296], [7.343, 1.55, 19.607], [3.341, 3.191, 19.506], [7.272, 4.904, 21.701], [2.074, 1.508, 19.564], [4.429, 10.138, 23.721], [8.673, 6.497, 19.876], [9.675, 10.146, 23.713], [8.525, 1.396, 23.284], [7.269, 1.397, 21.699], [0.787, 1.274, 17.904], [8.735, 9.995, 16.341], [9.998, 1.399, 21.9], [4.742, 1.389, 21.899], [3.6, 8.816, 18.357], [3.071, 2.663, 16.327], [4.747, 4.892, 21.908], [3.278, 8.388, 23.296], [8.615, 3.261, 19.768], [4.692, 6.942, 17.992], [8.525, 4.896, 23.288], [9.797, 10.031, 18.041], [5.86, 10.142, 22.188], [6.594, 6.504, 17.266], [3.826, 5.078, 17.951], [7.332, 7.171, 14.799], [2.022, 1.401, 21.711], [4.746, 8.39, 21.905], [1.429, 3.119, 14.309], [7.235, 6.647, 23.667], [6.456, 4.045, 17.809], [0.616, 6.647, 22.196], [5.864, 6.642, 22.193], [3.281, 4.889, 23.301], [10.074, 6.534, 18.443], [6.084, 6.572, 19.985], [0.808, 3.098, 19.961], [7.913, 3.005, 14.786], [0.898, 4.94, 18.114], [8.866, 4.956, 17.76], [9.197, 5.424, 14.298], [8.719, 8.056, 17.87], [8.592, 10.002, 19.62], [3.874, 7.816, 14.128], [4.718, 1.902, 14.041], [5.1, 4.075, 15.692], [6.088, 1.571, 17.882], [8.754, 7.227, 13.159], [7.215, 8.362, 16.37], [7.502, 1.29, 16.12], [9.819, 8.551, 14.118], [10.117, 2.828, 16.131], [1.292, 1.786, 15.815], [9.99, 3.226, 18.249], [9.632, 3.597, 13.957], [7.304, 8.162, 12.125], [6.285, 0.362, 12.526], [3.551, 1.041, 18.325], [7.14, 4.987, 15.836], [6.055, 10.066, 16.27], [4.378, 7.412, 16.035]]}, "structure_after_r2SCAN": {"cell_angstrom": [10.5, 10.5, 29.0], "elements": "Si O O Si O O O O O O O O O O Si O O O O Si O Si O Si O O O Si O O Si O Si Si O O O O O Si O O Si Si Si Si Si O O O O O O Si Si O O O Si Si Si Si O O O O O O Si Si O O O O Hf O O Hf Hf O O Hf O O O O O Hf Hf O O Hf Hf O O Hf O O O O O Hf O O O Hf Hf Hf O O Hf O O O Hf O O O O O O O O Hf O Hf Hf Hf Hf O O O O O O O O Hf Hf Hf Hf O O O O O O O O Zr O O O Zr Zr Dy O O Zr Zr Zr O O O Dy O O", "tags": "10011111001101001000000010101101100110010001010000011001001111001111100122122122222111111222112121112121222112121222112211221121211122121222111111111111111111111111111", "positions_angstrom": [[5.744, 5.55, 9.852], [6.033, 1.217, 6.314], [3.886, 8.082, 8.63], [3.265, 5.142, 11.822], [0.943, 1.833, 11.735], [10.027, 7.016, 11.597], [10.211, 0.35, 9.887], [6.942, 4.643, 10.427], [4.447, 2.524, 8.04], [1.002, 2.716, 5.277], [3.085, 3.48, 12.107], [7.196, 2.112, 10.761], [8.086, 0.843, 7.999], [1.393, 7.716, 9.726], [3.244, 1.565, 8.57], [6.092, 9.52, 7.846], [1.876, 5.797, 11.421], [9.304, 9.105, 8.048], [6.905, 5.936, 6.042], [1.547, 9.244, 5.88], [5.449, 5.414, 8.293], [9.769, 4.477, 8.509], [0.288, 3.91, 7.409], [2.596, 6.413, 6.004], [4.398, 9.673, 13.683], [10.462, 9.365, 5.601], [7.824, 10.115, 10.252], [6.982, 0.121, 7.016], [3.575, 5.483, 13.403], [4.396, 5.188, 10.692], [2.14, 1.703, 5.892], [8.964, 3.736, 11.927], [5.848, 8.119, 11.24], [4.805, 9.402, 8.817], [7.857, 9.764, 5.948], [8.967, 3.34, 9.306], [1.865, 8.312, 14.066], [8.753, 5.523, 7.819], [1.642, 5.239, 5.406], [2.524, 2.064, 11.491], [5.622, 3.816, 6.141], [9.032, 7.354, 5.985], [8.516, 5.862, 6.255], [7.525, 0.693, 11.445], [4.952, 2.414, 6.49], [10.442, 0.563, 11.496], [9.152, 8.893, 6.413], [4.192, 6.049, 5.984], [2.104, 0.169, 5.34], [2.278, 7.878, 5.299], [9.487, 4.816, 5.394], [2.72, 2.152, 9.927], [0.66, 9.854, 12.285], [5.515, 5.344, 6.657], [2.284, 7.912, 8.381], [5.259, 9.414, 10.387], [2.138, 6.531, 7.559], [2.01, 1.713, 7.528], [8.895, 10.348, 9.035], [0.676, 9.385, 13.863], [0.664, 6.506, 10.572], [8.04, 3.486, 10.635], [3.814, 0.082, 8.408], [1.738, 9.137, 7.484], [0.106, 5.353, 9.593], [8.984, 0.826, 12.214], [6.204, 7.065, 10.063], [3.517, 0.921, 12.025], [4.754, 0.577, 13.035], [0.465, 4.179, 5.819], [3.65, 2.209, 5.542], [4.666, 7.512, 12.149], [6.744, 10.541, 23.241], [1.496, 3.53, 23.259], [7.143, 8.615, 19.285], [1.497, 10.534, 23.246], [3.94, 7.027, 23.308], [1.595, 8.709, 19.144], [5.369, 3.53, 21.767], [9.184, 3.534, 23.305], [6.744, 3.537, 23.235], [0.124, 10.535, 21.775], [9.186, 7.037, 23.298], [0.19, 8.787, 17.652], [0.812, 0.188, 14.86], [8.147, 1.902, 17.473], [5.728, 8.839, 17.933], [4.392, 3.635, 17.517], [6.919, 5.295, 18.987], [1.496, 7.037, 23.257], [3.94, 3.525, 23.302], [0.126, 3.536, 21.784], [1.912, 5.234, 19.144], [2.849, 7.012, 19.42], [9.509, 5.285, 21.489], [4.504, 10.48, 17.802], [1.532, 8.782, 21.295], [0.627, 10.476, 19.711], [5.502, 10.708, 19.626], [5.519, 3.595, 19.63], [6.781, 8.784, 21.29], [3.545, 3.535, 14.316], [9.507, 8.786, 21.483], [0.365, 7.073, 19.634], [1.536, 5.287, 21.302], [8.039, 8.785, 22.872], [2.788, 1.777, 22.88], [6.841, 2.005, 19.122], [2.851, 3.398, 18.981], [6.782, 5.292, 21.286], [1.519, 1.787, 19.218], [3.939, 10.527, 23.305], [8.257, 6.906, 19.438], [9.185, 10.535, 23.298], [8.035, 1.785, 22.869], [6.779, 1.786, 21.283], [0.176, 1.582, 17.627], [8.01, 10.372, 15.822], [9.508, 1.788, 21.485], [4.253, 1.778, 21.484], [3.165, 8.869, 17.862], [2.996, 2.793, 16.155], [4.258, 5.281, 21.492], [2.788, 8.777, 22.881], [8.161, 3.616, 19.397], [4.353, 7.19, 17.907], [8.036, 5.285, 22.872], [9.189, 10.422, 17.433], [5.37, 10.531, 21.772], [6.281, 6.529, 17.296], [3.477, 5.417, 17.605], [7.165, 7.307, 14.647], [1.532, 1.79, 21.295], [4.256, 8.779, 21.49], [1.438, 3.127, 14.137], [6.746, 7.036, 23.251], [6.418, 4.018, 17.432], [0.127, 7.036, 21.78], [5.375, 7.031, 21.778], [2.791, 5.278, 22.885], [9.682, 6.955, 17.985], [5.6, 6.953, 19.652], [0.34, 3.522, 19.557], [7.748, 3.274, 14.587], [0.532, 5.363, 17.707], [8.556, 5.325, 17.331], [9.1, 5.615, 14.143], [8.241, 8.449, 17.41], [8.094, 10.442, 19.102], [3.767, 7.801, 13.934], [4.783, 1.887, 14.03], [4.952, 4.244, 15.473], [5.411, 1.795, 17.572], [8.699, 7.38, 13.103], [6.608, 8.637, 16.014], [6.682, 1.662, 15.663], [9.749, 8.667, 14.133], [10.09, 3.22, 15.843], [1.188, 1.951, 15.743], [9.544, 3.561, 17.86], [9.522, 3.762, 13.862], [7.212, 8.29, 12.096], [6.304, 0.464, 12.486], [2.714, 0.836, 18.013], [6.984, 5.257, 15.601], [5.399, 10.328, 15.984], [4.585, 7.642, 15.741]]}, "notes_on_the_results": {"known_limit": "Where our DFT code holds a lanthanide's 4f shell in the core, it uses pslibrary's PAW files with an added f projector. That projector was set by agreement with VASP, so a repeat in VASP isn't wholly independent. "}, "run_times": ["melt and quench of 2 cells with the learned potential PET-MAD, 64 runs (167 atoms): 2,020 to 5,222 s each on 4 vCPUs (AMD EPYC, Intel Xeon).", "r²SCAN relaxation in our DFT code, 128 runs (167 atoms): 122 to 805 s each on 16 vCPUs (AMD EPYC, Intel Xeon).", "HSE06 single point in our DFT code, 4 runs (167 atoms): 458 to 646 s each on 16 vCPUs (AMD EPYC)."]}